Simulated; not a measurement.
{"formula": "HfPt9Sn2", "space_group": "P4/mmm", "property": "relaxed structure and formation energy", "method": {"name": "r²SCAN", "program": "our DFT code", "known_error": "On alloys and other crystals with few anions or none in our tests, it missed measured formation enthalpies by 0.05 eV per atom and volumes by 1.5% on average. Its competing phases and elements may have used any of our builds. Put on one zero, their energies agreed within 0.13 meV per atom in nine of ten, but about one magnetic run in fifty ended in another state."}, "notes": ["A learned potential took the relaxation's first steps, and DFT finished it. No distortion of lower symmetry was looked for, except any that an order of spins or orbitals brings, so the crystal may be unstable against one.", "The values with spin–orbit coupling rest on a further run, with no atom moved. All the others leave it out. In our tests on six compounds, our DFT code and VASP differed by 0.01 eV per atom on average in the coupling's effect on the formation energy.", "The hull is built from a list of measured and predicted phases of these elements, in the same method. Most of those were relaxed by a learned potential and then loosely by DFT, which in a few left the potential's cell as it was.", "In our tests the cohesive energies of 22 transition metals missed by 0.4 eV per atom on average, and a compound carries its elements' errors in proportion.", "The states at the Fermi level are averaged over about 0.1 eV.", "A label such as Pt1 counts that element's sites, in the structure's order.", "The formation energy is relative to hcp Hf, fcc Pt and grey Sn.", "Our list of phases has no other structure of this formula, so none was compared.", "r²SCAN puts grey tin, the reference for Sn, about 0.1 eV per atom too far below white tin, the metal (against the real difference in Mehl et al., arXiv:2010.07168). So a metal's formation energy can be about 0.1 eV too high for each Sn atom, as our fit to measured intermetallics also finds, with a wide scatter. That changes its energy above the hull only where elemental Sn is a competing phase."], "values": {"formation_energy_eV_per_atom": -0.655, "energy_above_hull_meV_per_atom": 0, "cohesive_energy_eV_per_atom": 5.99, "band_gap_eV": 0.0, "states_at_fermi_level_per_eV_per_atom": 0.27, "unenhanced_sommerfeld_coefficient_mJ_per_K2_per_mol_of_atoms": 0.63, "density_g_per_cm3": 18.5, "volume_Å3_per_atom": 16.24, "magnetic_order": "none", "formation_energy_with_spin_orbit_eV_per_atom": -0.616, "band_gap_with_spin_orbit_eV": 0.0, "states_at_fermi_level_with_spin_orbit_per_eV_per_atom": 0.29, "dimensions_of_bonding": 3, "is_polar": false, "nearest_neighbours_Å": {"Hf–Pt": 2.81, "Pt–Pt": 2.81, "Pt–Sn": 2.84}, "neighbours": {"Hf": "12 Pt (8 at 2.81 and 4 at 2.84 Å) [cuboctahedron]", "Pt1": "8 Pt at 2.81 Å and 4 Hf at 2.84 Å [cuboctahedron]", "Pt2": "8 Pt (4 at 2.84 and 4 at 2.85 Å) and 4 Sn at 2.84 Å [cuboctahedron]", "Pt3": "4 Sn at 2.84 Å and 8 Pt (4 at 2.85 and 4 at 2.87 Å) [cuboctahedron]", "Pt4": "2 Hf at 2.81 Å, 8 Pt (2 at 2.81, 4 at 2.84 and 2 at 2.87 Å) and 2 Sn at 2.88 Å [cuboctahedron]", "Sn": "12 Pt (8 at 2.84 and 4 at 2.88 Å) [cuboctahedron]"}, "lowest_mixture_of_other_formulas": [{"formula": "HfPt12Sn3", "space_group": "P4/mmm", "share_of_atoms": 0.667, "formation_energy_eV_per_atom": -0.589, "structure_is_from": "Alexandria"}, {"formula": "HfPt6Sn", "space_group": "P4/mmm", "share_of_atoms": 0.333, "formation_energy_eV_per_atom": -0.784, "structure_is_from": "Alexandria"}], "energy_above_that_mixture_meV_per_atom": -1}, "structure": {"cell": {"a": 4.016, "c": 12.085}, "sites": [["Hf", "1a", 0, 0, 0], ["Pt", "1c", 0.5, 0.5, 0], ["Pt", "2e", 0, 0.5, 0.5], ["Pt", "2h", 0.5, 0.5, 0.3325], ["Pt", "4i", 0, 0.5, 0.1627], ["Sn", "2g", 0, 0, 0.3332]], "relaxed_in": "r²SCAN", "before_relaxation": {"source": "a calculated one from the Alexandria database", "space_group": "P4/mmm", "cell": {"a": 4.047, "c": 12.177}, "sites": [["Hf", "1a", 0, 0, 0], ["Pt", "1c", 0.5, 0.5, 0], ["Pt", "2e", 0, 0.5, 0.5], ["Pt", "2h", 0.5, 0.5, 0.3321], ["Pt", "4i", 0, 0.5, 0.162], ["Sn", "2g", 0, 0, 0.333]]}}, "notes_on_the_results": {"notes": ["The relaxed crystal is itself among the listed phases, one from Alexandria.", "No lower state came from starting with parallel spins."]}, "run_times": {"relaxation_and_ground_state": ["The learned potential PET-MAD, first guess at the structure, which DFT may not use (12 atoms): 12 s on 4 vCPUs (AMD EPYC).", "Our DFT code, r²SCAN single point, 5 runs (12 atoms): from 11 s (144 k-points, light settings) to 24 s (432 k-points) on 4 vCPUs, summing to 80 s.", "Our DFT code, r²SCAN relaxation (12 atoms, 243 k-points, 4 steps): 9 s on 16 vCPUs (AMD EPYC).", "Our DFT code, r²SCAN single point with band energies (12 atoms, 256 k-points, bands at 115 k-points): 13 s on 16 vCPUs (AMD EPYC).", "Our DFT code, r²SCAN single point with density of states (12 atoms, 147 k-points, 1,176-point k-mesh for the density of states): 13 s on 16 vCPUs (AMD EPYC).", "Our DFT code, r²SCAN+SOC single point with density of states (12 atoms, 147 k-points, 1,176-point k-mesh for the density of states): 47 s on 16 vCPUs (AMD EPYC).", "Together these used 28 vCPU-minutes."]}}